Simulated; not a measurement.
{"formula": "CaB3O4(OH)3·H2O", "space_group": "P2_1/c", "property": "spin–orbit splittings at the band edges", "method": {"name": "r²SCAN with spin–orbit coupling", "program": "dft", "known_error": "In our tests on 11 semiconductors with no atom heavier than tellurium, r²SCAN's split-off energies were typically 5% under the measured ones (in Carrier and Wei, arXiv:cond-mat/0403409), while its gaps are usually too narrow, and its spin splittings have had only one test against measurement (Sakano et al., arXiv:1205.3005)."}, "notes": ["The bands, and so the gap, were made self-consistent with spin–orbit coupling, with no atom moved.", "The crystal has an inversion, which with time reversal keeps every level twofold, so no band's spins are split.", "Coordinates of k are in the reciprocal axes of the conventional cell.", "The remaining notes are on the crystal's structure and ground state.", "The gap in r²SCAN is typically 20 to 30% too narrow, by our tests."], "structure": {"cell": {"a": 6.054, "b": 11.251, "c": 8.78, "beta": 111.47}, "sites": [["Ca", "4e", 0.2332, 0.2058, 0.1335], ["H", "4e", 0.1785, 0.6058, 0.2983], ["H", "4e", 0.2077, 0.031, 0.5803], ["H", "4e", 0.2843, 0.527, 0.5175], ["H", "4e", 0.3627, 0.0781, 0.4144], ["H", "4e", 0.4823, 0.0305, 0.8206], ["B", "4e", 0.0077, 0.0533, 0.7229], ["B", "4e", 0.1858, 0.7105, 0.6682], ["B", "4e", 0.336, 0.6693, 0.9652], ["O", "4e", 0.0137, 0.1464, 0.8442], ["O", "4e", 0.0409, 0.5646, 0.3022], ["O", "4e", 0.1853, 0.7458, 0.0236], ["O", "4e", 0.2103, 0.081, 0.6728], ["O", "4e", 0.2203, 0.5553, 0.9142], ["O", "4e", 0.3585, 0.7321, 0.8175], ["O", "4e", 0.3795, 0.017, 0.1144], ["O", "4e", 0.4266, 0.1586, 0.4137]], "relaxed_in": "r²SCAN", "starting_structure": "a calculated one from the Materials Project"}, "values": {"r²SCAN_gap_without_the_coupling_eV": 6.39, "r²SCAN_gap_with_the_coupling_eV": 6.39, "valence_top_at": "near k = (0.54, 0, −0.21)", "conduction_bottom_at": "Γ", "valence_spin_splitting_meV": 0, "valence_spin_splitting_coefficient_α_eV_Å": 0, "conduction_spin_splitting_meV": 0, "conduction_spin_splitting_coefficient_α_eV_Å": 0}, "ground_state": {"method": "r²SCAN", "program": "dft", "energy_above_hull_meV_per_atom": 3, "magnetic_order": "none"}, "notes_on_the_results": {"notes": ["Without the coupling, neither edge is a threefold level that lies clear of the other bands, so no split-off energy is given."]}, "run_times": {"this_property": ["r²SCAN+SOC single point with band energies (68 atoms, 20 k-points, with a search for the band edges over many further k-points): 42 s on 16 vCPUs (AMD EPYC)."]}}